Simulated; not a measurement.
{"property": "hyperfine couplings of a paramagnetic defect, as ESR and ENDOR would see them", "host": "bulk hexagonal BN", "formula": "BN", "defect": "C on a site of N next to a vacancy of N", "symbol": "C_N–v_N", "charge": 1, "spin_S": "1/2", "method": "Every coupling is calculated by DFT, and not measured, in the plane-wave PAW program VASP 6.6.1 (a patched build), with the tensors as in Szász, Hornos, Marsman and Gali (Phys. Rev. B 88, 075202). Each is under its method's name: the screened hybrid HSE06; DD-PBE0, an unscreened hybrid with a share of 1/ε∞ = 0.262 of exact exchange (with ε∞ from r²SCAN in our DFT code); the meta-GGA r²SCAN; or the GGA PBEsol. With less exact exchange a trapped carrier tends to spread further. The cell has 168 sites, on the measured lattice (Wyckoff, Crystal Structures, volume 1, 1963), with the Γ point alone, a cutoff of 400 eV and the PAW files B, C and N. The starting structure and the spin came from an earlier search over sites, shapes and spins, in r²SCAN and HSE06 in our DFT code. HSE06 relaxed it at that spin, aiming at forces under 0.05 eV/Å. Each method was then made self-consistent at that one structure and spin, from HSE06's orbitals. The contact term includes VASP's perturbative term for the core's polarisation at B, C and N, which VASP finds with a GGA's potential in every method. The calculation is scalar-relativistic, with no spin–orbit coupling, and so has no g shift and no orbital term. It has no vibrations either. Nuclear spins, moments and abundances are from EasySpin's table, after Stone (IAEA INDC(NDS)-0658 and 0650).", "lab_check": "For nuclei other than transition-metal guests' own, the method passed its check against 73 measured couplings of 45 centres: HSE06's median error in a coupling's size was 7%, with 65 within 30%. DD-PBE0's was 7%, r²SCAN's 10% and PBEsol's 19%. HSE06's median error in 16 measured quadrupole couplings' sizes was 8%, and 58 of 71 centres had the point group of their source's model. Signs weren't checked, and many of the measured values were read from abstracts or from others' tables. Another 8 measured centres have no finished calculation.", "known_error": "In tests in HSE06 on a few centres, the largest coupling of the atom with the most spin changed by up to 7% in a cell twice as large (5 centres, in SiC, AlN, Si₃N₄ and HfO₂), by up to 3% with a higher cutoff and finer grids (9 centres), and by under 1% when relaxed further (10). In the first two of those tests, weaker couplings changed by up to 11% and 6%. All of those were at the Γ point. For five more centres in smaller cells of InGaZnO₄, In₂O₃ and ZnO, three of them at a mean-value point, the higher cutoff and finer grids changed none by over 4%. In narrower gaps the spin reaches further, and the errors are larger: for Se⁺ in Si, in PBEsol, 512 sites on a mesh changed the nearest Si's coupling by about 20%, and a weaker one by over a factor of two. Each PAW file was tested on a few small radicals or free ions, against all-electron X2C in PySCF in the same functional, with the coupling's operator by our own code. Each isotope below has VASP's error in a for the worst test with s-like spin, and for the worst with pure p or d spin, whose a comes from polarisation alone, where there was such a test. Those errors are percentages of the all-electron HSE06 value, and a positive one lies on the side away from zero. With p or d spin, much of r²SCAN's and PBEsol's difference from HSE06 in a is this error in the core's treatment, so b and the atoms' spins compare the functionals more fairly. The field gradients weren't tested in that way. Quadrupole couplings of B, Zn, Ga, Ge and In may be somewhat off. Searching 61 defects again, with three times the random moves, found a lower state at 7 of their 183 stable charges (4%).", "definitions": "Couplings are for H = S·A·I, with the state's whole spin S, and include the sign of the isotope's magnetic moment. The isotropic part a is the contact term. The axial part b is half of the dipolar principal value of largest size, so an axial tensor has a + 2b along its axis and a − b across it. At g = 2, 28.0 MHz splits a line by 1 mT. Vzz is the electric field gradient's principal value of largest size, and η is |Vxx − Vyy|/|Vzz|. In the methods other than HSE06, b and Vzz are from the principal values whose axes lie nearest to HSE06's. An atom's spin is the net spin, in electrons, of all the space that is nearer to it than to any other atom, so a vacancy's is shared among its neighbours. The parts by angular momentum are those within its PAW sphere, which misses much of a diffuse orbital and can take in some of a neighbour's. Places are in Å from the defect's middle. They and the axes are in the Cartesian frame of the primitive cell below. A small v is a vacancy.", "structure_in_HSE06": {"in_words": "One C lies on a 3-fold site of N, with 3 B at 1.51 to 1.54 Å. A 3-fold site of N is empty, 2.44 Å from the C.", "atoms_as_element_x_y_z_spin": ["C 0.61 1.06 0.00 0.60", "B 0.62 -0.45 0.00 0.06", "B -0.58 -2.47 0.00 0.00", "B -1.90 -0.30 0.00 0.00", "B -0.66 1.88 0.00 0.03", "B 1.94 1.84 0.00 0.03"]}, "spin_on_all_atoms_by_element": {"HSE06": {"B": 0.14, "C": 0.6, "N": 0.27}, "DD-PBE0": {"B": 0.14, "C": 0.6, "N": 0.26}, "r²SCAN": {"B": 0.1, "C": 0.57, "N": 0.32}, "PBEsol": {"B": 0.14, "C": 0.48, "N": 0.37}}, "isotopes": {"¹³C": {"I": "1/2", "γ/2π_MHz/T": 10.708, "natural_abundance_percent": 1.07, "tests_on_radicals": {"with s-like spin": {"all_electron_a_in_HSE06_MHz": 288, "VASP's_error_percent": {"HSE06": 1, "r²SCAN": 9, "PBEsol": 5}}, "with pure p spin": {"all_electron_a_in_HSE06_MHz": 83.2, "VASP's_error_percent": {"HSE06": 5, "r²SCAN": 40, "PBEsol": 19}}, "VASP's_error_in_b_in_HSE06_percent": 3}}, "¹¹B": {"I": "3/2", "γ/2π_MHz/T": 13.663, "Q_barn": 0.04059, "natural_abundance_percent": 80.1, "tests_on_radicals": {"with s-like spin": {"all_electron_a_in_HSE06_MHz": 375, "VASP's_error_percent": {"HSE06": 1, "r²SCAN": 2, "PBEsol": 4}}, "with pure p spin": {"all_electron_a_in_HSE06_MHz": -22.0, "VASP's_error_percent": {"HSE06": 99, "r²SCAN": -81, "PBEsol": 5}}, "VASP's_error_in_b_in_HSE06_percent": 2}}, "¹⁴N": {"I": "1", "γ/2π_MHz/T": 3.078, "Q_barn": 0.02044, "natural_abundance_percent": 99.632, "tests_on_radicals": {"with s-like spin": {"all_electron_a_in_HSE06_MHz": 127, "VASP's_error_percent": {"HSE06": 2, "r²SCAN": 13, "PBEsol": 5}}, "with pure p spin": {"all_electron_a_in_HSE06_MHz": 26.2, "VASP's_error_percent": {"HSE06": 6, "r²SCAN": 67, "PBEsol": 22}}, "VASP's_error_in_b_in_HSE06_percent": 3}}}, "about_the_shells": "No symmetry was imposed on the runs. The approximate point group has those of the crystal's operations that keep the nearby atoms within 0.07 Å (0.2 Å in a flexible network, if its bonds match), and the main spins and their couplings within 15%, in HSE06 or on a mesh if one was run. Spins and tensors are averaged over it, since the supercell and its k-point often have less symmetry than the defect. Where they split like nuclei by more than that, the group found is too low. A shell is the nuclei of one element that lie about as far from the defect's middle and whose principal values match within about 5% of the largest, by symmetry or by chance. Its values are their mean, and its place, neighbours and axis are those of one of them. Only the defect's own atoms, those with the most spin and the most strongly coupled are given, and none that lies nearly as close to the defect's image in the next cell. The values are for one frozen structure, whose spin can be gathered on fewer atoms than ESR finds. A real centre that hops or tunnels between like distortions shows their average, and one on another of the host's sites may differ.", "approximate_point_group": "Cs", "shells": [{"nucleus": "¹³C", "count": 1, "role": "the defect's own and the one with the most spin in HSE06", "place_Å": "0.61 1.06 0.00", "neighbours": "3 B at 1.51 to 1.54 Å", "spin_on_each_atom": {"HSE06": 0.597, "DD-PBE0": 0.602, "r²SCAN": 0.575, "PBEsol": 0.484}, "spin_in_its_sphere_in_HSE06": {"s": 0.015, "p": 0.298}, "isotropic_a_MHz": {"HSE06": 33.1, "DD-PBE0": 33.4, "r²SCAN": 70.6, "PBEsol": 21.6}, "core's_part_of_a_in_HSE06_MHz": -60.0, "axial_b_MHz": {"HSE06": 53.6, "DD-PBE0": 54.1, "r²SCAN": 53.1, "PBEsol": 43.6}, "principal_values_in_HSE06_MHz": [140, -20.7, -20.4], "axis_of_b_in_HSE06": "0.00 0.00 1.00"}, {"nucleus": "¹¹B", "count": 1, "place_Å": "0.62 -0.45 0.00", "from_the_nearest_atom_with_the_most_spin_Å": 1.51, "neighbours": "1 N at 1.41 Å and 1 C at 1.51 Å", "spin_on_each_atom": {"HSE06": 0.062, "DD-PBE0": 0.062, "r²SCAN": 0.052, "PBEsol": 0.06}, "spin_in_its_sphere_in_HSE06": {"s": -0.003, "p": 0.019}, "isotropic_a_MHz": {"HSE06": -22.2, "DD-PBE0": -22.3, "r²SCAN": -22.5, "PBEsol": -16.0}, "core's_part_of_a_in_HSE06_MHz": -3.3, "axial_b_MHz": {"HSE06": -2.89, "DD-PBE0": -2.9, "r²SCAN": -2.67, "PBEsol": -2.68}, "principal_values_in_HSE06_MHz": [-28.0, -21.6, -17.0], "axis_of_b_in_HSE06": "1.00 -0.03 0.00", "quadrupole_coupling_eQVzz/h_MHz": {"HSE06": -4.01, "DD-PBE0": -4.02, "r²SCAN": -4.02, "PBEsol": -3.75}, "η_in_HSE06": 0.7}, {"nucleus": "¹¹B", "count": 1, "place_Å": "-0.66 1.88 0.00", "from_the_nearest_atom_with_the_most_spin_Å": 1.51, "neighbours": "2 N at 1.43 to 1.44 Å and 1 C at 1.51 Å", "spin_on_each_atom": {"HSE06": 0.027, "DD-PBE0": 0.027, "r²SCAN": 0.019, "PBEsol": 0.024}, "spin_in_its_sphere_in_HSE06": {"s": -0.004}, "isotropic_a_MHz": {"HSE06": -20.2, "DD-PBE0": -20.3, "r²SCAN": -21.9, "PBEsol": -15.1}, "core's_part_of_a_in_HSE06_MHz": 0.08, "axial_b_MHz": {"HSE06": -1.76, "DD-PBE0": -1.77, "r²SCAN": -1.55, "PBEsol": -1.5}, "principal_values_in_HSE06_MHz": [-23.7, -19.0, -17.8], "axis_of_b_in_HSE06": "0.56 0.83 0.00", "quadrupole_coupling_eQVzz/h_MHz": {"HSE06": 4.18, "DD-PBE0": 4.2, "r²SCAN": 4.21, "PBEsol": 3.9}, "η_in_HSE06": 0.27}, {"nucleus": "¹¹B", "count": 1, "place_Å": "1.94 1.84 0.00", "from_the_nearest_atom_with_the_most_spin_Å": 1.54, "neighbours": "2 N at 1.43 to 1.44 Å and 1 C at 1.54 Å", "spin_on_each_atom": {"HSE06": 0.027, "DD-PBE0": 0.027, "r²SCAN": 0.019, "PBEsol": 0.025}, "spin_in_its_sphere_in_HSE06": {"s": -0.003, "p": 0.001}, "isotropic_a_MHz": {"HSE06": -18.3, "DD-PBE0": -18.4, "r²SCAN": -19.9, "PBEsol": -13.6}, "core's_part_of_a_in_HSE06_MHz": -0.18, "axial_b_MHz": {"HSE06": -1.72, "DD-PBE0": -1.73, "r²SCAN": -1.49, "PBEsol": -1.47}, "principal_values_in_HSE06_MHz": [-21.7, -16.9, -16.2], "axis_of_b_in_HSE06": "-0.53 0.85 0.00", "quadrupole_coupling_eQVzz/h_MHz": {"HSE06": 4.03, "DD-PBE0": 4.05, "r²SCAN": 4.05, "PBEsol": 3.74}, "η_in_HSE06": 0.09}, {"nucleus": "¹⁴N", "count": 1, "place_Å": "1.87 -1.09 0.00", "from_the_nearest_atom_with_the_most_spin_Å": 2.5, "neighbours": "3 B at 1.41 to 1.49 Å", "spin_on_each_atom": {"HSE06": 0.057, "DD-PBE0": 0.057, "r²SCAN": 0.061, "PBEsol": 0.063}, "spin_in_its_sphere_in_HSE06": {"s": 0.001, "p": 0.04}, "isotropic_a_MHz": {"HSE06": 2.02, "DD-PBE0": 2.01, "r²SCAN": 3.74, "PBEsol": 0.95}, "core's_part_of_a_in_HSE06_MHz": -3.16, "axial_b_MHz": {"HSE06": 3.1, "DD-PBE0": 3.08, "r²SCAN": 3.31, "PBEsol": 3.32}, "principal_values_in_HSE06_MHz": [8.22, -1.4, -0.78], "axis_of_b_in_HSE06": "0.00 0.00 1.00", "quadrupole_coupling_eQVzz/h_MHz": {"HSE06": -0.69, "DD-PBE0": -0.68, "r²SCAN": -0.76, "PBEsol": -0.81}, "η_in_HSE06": 0.09}, {"nucleus": "¹⁴N", "count": 1, "place_Å": "-1.88 1.11 0.00", "from_the_nearest_atom_with_the_most_spin_Å": 2.48, "neighbours": "3 B at 1.41 to 1.47 Å", "spin_on_each_atom": {"HSE06": 0.043, "DD-PBE0": 0.043, "r²SCAN": 0.048, "PBEsol": 0.05}, "spin_in_its_sphere_in_HSE06": {"s": 0.001, "p": 0.032}, "isotropic_a_MHz": {"HSE06": 1.63, "DD-PBE0": 1.62, "r²SCAN": 2.94, "PBEsol": 0.85}, "core's_part_of_a_in_HSE06_MHz": -2.47, "axial_b_MHz": {"HSE06": 2.37, "DD-PBE0": 2.35, "r²SCAN": 2.57, "PBEsol": 2.64}, "principal_values_in_HSE06_MHz": [6.36, -1.03, -0.45], "axis_of_b_in_HSE06": "0.00 0.00 1.00", "quadrupole_coupling_eQVzz/h_MHz": {"HSE06": -0.73, "DD-PBE0": -0.72, "r²SCAN": -0.8, "PBEsol": -0.82}, "η_in_HSE06": 0.6}, {"nucleus": "¹¹B", "count": 1, "place_Å": "-1.90 -0.30 0.00", "from_the_nearest_atom_with_the_most_spin_Å": 2.85, "neighbours": "2 N at 1.40 to 1.41 Å", "spin_on_each_atom": {"HSE06": -0.002, "DD-PBE0": -0.002, "r²SCAN": -0.002, "PBEsol": -0.001}, "spin_in_its_sphere_in_HSE06": {"s": -0.001, "p": -0.001}, "isotropic_a_MHz": {"HSE06": -3.53, "DD-PBE0": -3.51, "r²SCAN": -3.94, "PBEsol": -3.57}, "core's_part_of_a_in_HSE06_MHz": 0.14, "axial_b_MHz": {"HSE06": 0.62, "DD-PBE0": 0.62, "r²SCAN": 0.57, "PBEsol": 0.5}, "principal_values_in_HSE06_MHz": [-4.36, -3.93, -2.3], "axis_of_b_in_HSE06": "0.79 0.61 0.00", "quadrupole_coupling_eQVzz/h_MHz": {"HSE06": -4.03, "DD-PBE0": -4.06, "r²SCAN": -4.04, "PBEsol": -3.72}, "η_in_HSE06": 0.38}, {"nucleus": "¹⁴N", "count": 1, "place_Å": "1.91 3.29 0.00", "from_the_nearest_atom_with_the_most_spin_Å": 2.58, "neighbours": "3 B at 1.44 to 1.45 Å", "spin_on_each_atom": {"HSE06": 0.025, "DD-PBE0": 0.024, "r²SCAN": 0.029, "PBEsol": 0.032}, "spin_in_its_sphere_in_HSE06": {"s": 0.001, "p": 0.018}, "isotropic_a_MHz": {"HSE06": 0.71, "DD-PBE0": 0.7, "r²SCAN": 1.56, "PBEsol": 0.34}, "core's_part_of_a_in_HSE06_MHz": -1.36, "axial_b_MHz": {"HSE06": 1.31, "DD-PBE0": 1.29, "r²SCAN": 1.52, "PBEsol": 1.63}, "principal_values_in_HSE06_MHz": [3.34, -0.86, -0.34], "axis_of_b_in_HSE06": "0.00 0.00 1.00", "quadrupole_coupling_eQVzz/h_MHz": {"HSE06": -0.2, "DD-PBE0": -0.2, "r²SCAN": -0.26, "PBEsol": -0.37}, "η_in_HSE06": 0.4}], "agreement_between_methods": {"about": "Each is against HSE06. The overlap is 1 − Σ|s − s′|/Σ(|s| + |s′|) over all atoms, and is 1 where their spins are the same. The counts and the mean are over the shells above that have a principal value of 5 MHz or more in HSE06, and the mean is of the changes' sizes, in the principal value whose axis lies nearest to that of HSE06's largest. DD-PBE0 has nearly HSE06's share of exact exchange in this host, so their agreement is little test.", "DD-PBE0": {"overlap_of_the_atoms'_spins": 0.99, "shells_with_the_same_sign_of_a": "6 of 6", "same_strongest_shell": true, "mean_change_in_the_largest_principal_value_percent": 1}, "r²SCAN": {"overlap_of_the_atoms'_spins": 0.95, "shells_with_the_same_sign_of_a": "6 of 6", "same_strongest_shell": true, "mean_change_in_the_largest_principal_value_percent": 15}, "PBEsol": {"overlap_of_the_atoms'_spins": 0.88, "shells_with_the_same_sign_of_a": "6 of 6", "same_strongest_shell": true, "mean_change_in_the_largest_principal_value_percent": 18}}, "host_crystal": {"space_group": "P6_3/mmc", "primitive_cell_Å": ["2.5040 0.0000 0.0000", "-1.2520 2.1685 0.0000", "0.0000 0.0000 6.6610"], "supercell_matrix": [[-2, 3, -1], [-2, 3, 1], [5, 3, -1]], "nearest_image_Å": 12.8}, "run_times": ["a rough start in PBEsol or PBEsol+U, an HSE06 relaxation, and the couplings in HSE06 and then in the three other methods, in VASP (167 atoms): 2,209 s on 16 vCPUs (AMD EPYC)."]}